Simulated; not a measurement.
{"formula": "Co2Pt3Zn", "space_group": "P4/mmm", "property": "band gap", "method": {"name": "HSE06, without phonons or spin–orbit coupling", "program": "dft", "known_error": "In our tests HSE06 closed several narrow gaps, of up to 0.3 eV, and an optical one of 0.75 eV. A zero can also be false where the real crystal has a lower symmetry."}, "notes": ["The remaining notes are on the crystal's structure and ground state.", "r²SCAN puts the magnetic metals Cr, Fe and Co too low in energy beside many of their compounds, so one that has been made can seem unstable, most of all where that element is among its competing phases.", "r²SCAN can give a metal moments that are too large, or that the real one lacks, and can choose the wrong order."], "values": {"band_gap_eV": 0.0}, "structure": {"cell": {"a": 2.732, "c": 10.969}, "sites": [["Co", "2g", 0, 0, 0.167], ["Pt", "1c", 0.5, 0.5, 0], ["Pt", "2h", 0.5, 0.5, 0.3312], ["Zn", "1b", 0, 0, 0.5]], "relaxed_in": "r²SCAN", "starting_structure": "a calculated one from the Alexandria database"}, "ground_state": {"method": "r²SCAN", "program": "dft", "energy_above_hull_meV_per_atom": 19, "band_gap_eV": 0.0, "band_gap_with_spin_orbit_eV": 0.0, "magnetic_order": "ferromagnetic"}, "notes_on_the_results": {"notes": ["Neither spin has a gap at the Fermi level in HSE06."]}, "run_times": {"this_property": ["HSE06 single point with band energies (6 atoms, 200 k-points, bands at 9 k-points, spin-polarised): 26 s on 16 vCPUs (AMD EPYC).", "HSE06 single point (6 atoms, 200 k-points, spin-polarised): 19 s on 16 vCPUs (AMD EPYC).", "Together these used 12 vCPU-minutes."]}}